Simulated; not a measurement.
{"formula": "C18H20N2NiO4", "space_group": "P-1", "property": "band gap under pressure", "method": {"name": "r²SCAN+rVV10, from cells of slightly less and more volume with the shape and atoms relaxed, at 0 K", "program": "dft", "known_error": "In our tests of r²SCAN on nine mostly stiff crystals without moments, the gap's dE/d ln V was on average 1.0 eV from the measured one and its dE/dP 7 meV per GPa, though a soft crystal's error per GPa can be many times that."}, "notes": ["Its molecules, chains or layers are only weakly bound to one another, so the modulus, and any slope per GPa, is rough."], "caution": "Some of these results are doubtful; see the notes after them.", "values": {"gap_slope_with_pressure_meV_per_GPa": -12.4, "gap_slope_with_log_volume_eV": 0.17, "least_direct_gap_slope_with_log_volume_eV": 0.12, "hydrostatic_bulk_modulus_GPa": 13.6}, "structure": {"cell": {"a": 6.387, "b": 7.599, "c": 8.478, "alpha": 97.71, "beta": 109.39, "gamma": 95.87}, "sites": [["N", "2i", 0.1147, 0.1035, 0.8513], ["H", "2i", 0.0333, 0.6714, 0.5155], ["H", "2i", 0.0987, 0.5997, 0.2524], ["H", "2i", 0.1442, 0.4117, 0.1273], ["H", "2i", 0.1668, 0.9908, 0.3049], ["H", "2i", 0.2331, 0.4309, 0.3503], ["H", "2i", 0.2441, 0.1693, 0.6074], ["H", "2i", 0.2666, 0.6455, 0.0432], ["H", "2i", 0.3815, 0.3825, 0.7332], ["H", "2i", 0.404, 0.8312, 0.5474], ["H", "2i", 0.4657, 0.7983, 0.2676], ["Ni", "1a", 0, 0, 0], ["C", "2i", 0.0999, 0.4544, 0.2388], ["C", "2i", 0.124, 0.6458, 0.7788], ["C", "2i", 0.1657, 0.6991, 0.6391], ["C", "2i", 0.2978, 0.6869, 0.9348], ["C", "2i", 0.3163, 0.1828, 0.8742], ["C", "2i", 0.3711, 0.2368, 0.727], ["C", "2i", 0.3731, 0.7893, 0.6562], ["C", "2i", 0.4519, 0.1672, 0.1856], ["C", "2i", 0.4886, 0.2209, 0.042], ["O", "2i", 0.0347, 0.9156, 0.3132], ["O", "2i", 0.2616, 0.075, 0.1785]], "relaxed_in": "r²SCAN+rVV10", "starting_structure": "a measured one from the Crystallography Open Database"}, "ground_state": {"method": "r²SCAN+rVV10", "program": "dft", "energy_above_hull_meV_per_atom": 210, "band_gap_eV": 1.81, "magnetic_order": "none"}, "notes_on_the_results": {"notes": ["With 2% less and more volume (steps of 0.02 in ln V), and the shape and atoms relaxed, the pressure changes by +0.30 and −0.25 GPa, which is a bulk modulus of 13.6 GPa. Each 1% of volume changes a by 0.16%, b by 0.51% and c by 0.39%, and the angles too.", "The r²SCAN+rVV10 gap changes by −3 meV when squeezed and by +4 meV when stretched, so dE/d ln V is 0.17 eV and dE/dP is −12.4 meV per GPa.", "The least direct gap changes by −2 meV when squeezed and by +3 meV when stretched, so its dE/d ln V is 0.12 eV and its dE/dP is −8.8 meV per GPa.", "A slope of under 1 eV in the volume is within the method's error, so even its sign is unsure.", "The remaining notes are on the crystal's structure and ground state.", "In our tests on crystals of molecules, so narrow a gap in r²SCAN+rVV10 was typically 40 to 50% narrower than HSE06's."]}, "run_times": {"this_property": ["r²SCAN+rVV10 relaxation in a fixed cell, 11 runs (45 atoms, 112 k-points): from 12 s (2 steps) to 2.0 min (8 steps) on 16 vCPUs, summing to 8.4 min.", "r²SCAN+rVV10 single point with band energies, 3 runs (45 atoms, 36 k-points): from 7 s to 21 s (both of those: bands at 54 k-points) on 16 vCPUs, summing to 46 s.", "Together these used 2.5 vCPU-hours."]}}